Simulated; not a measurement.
{"property": "core-level binding energies and their shifts (XPS)", "surface": "bare W(110)", "species": "PhSH (benzenethiol), adsorbed whole. Its S is bonded to 2 W of the surface; 3 of its C are each bonded to 1 W of the surface; 3 of its C are each bonded to 2 W of the surface.", "structure_from": "r²SCAN+rVV10 in our DFT code relaxed it, after a search with a learned potential. It's the lowest structure found in which the adsorbate stays whole, but the search also met a lower product of a reaction. In that functional it lies at -3.90 eV from the clean slab and the free adsorbate.", "series": ["Core levels after adsorption of H2S and the thiols, RSH, on bare W(110), changing the group R", "Core levels after adsorption of substituted benzenes on bare W(110), changing the substituent", "Core levels after adsorption of PhSH on the close-packed faces of bare metals, changing the metal", "Core levels after adsorption of PhSH on the metals, nitrides and oxides that meet in selective deposition, changing the surface"], "slab": "The slab was cut from the bulk crystal, with 4 atomic layers. The lowest 2 are held at the bulk's places. Here its cell has 64 W, S, 6 C and 6 H in all, on 1.13 nm², which makes 0.88 of the added species per nm².", "definition": "A binding energy is the energy that takes one electron out of that atom's core shell, with the other electrons relaxed and the nuclei held, as in the main line of an X-ray photoelectron spectrum (XPS). It counts from the Fermi level. For a shift from a gas, the clean face's work function is added. A shift is this line less the other, so that a positive one is a higher binding energy. Its initial-state part is the change in the depth of the shell's Kohn–Sham level without a hole, and its final-state part is the rest, which is negative where the hole is better screened. Satellites, multiplets and vibrations are left out.", "method": "Plane-wave PAW DFT in VASP 6.6.1, in r²SCAN, RPBE and PBEsol, all on that one structure, with a cutoff of 450 eV, real-space projectors, Gaussian smearing of 0.15 eV, a Γ-centred 3×3 mesh, and the Coulomb kernel cut off across the vacuum. The PAW files are W_sv_GW, S_GW, C and H. Each energy is the difference of two self-consistent total energies, with and without the hole (ΔSCF). The hole is spherical and has no spin, and the rest of the core is frozen. The runs have no spin. The electron goes to the Fermi level. Our own classical correction, for a charge and its mirror image with the calculated dipole, takes out the repulsion of the hole's periodic images. Charges are Bader's, from critic2, and count the hole's own. They're only a rough guide to a shift, since a hole makes its atom's basin swell, and the border between two atoms of one element moves easily. So a species' gain of Bader electrons overstates what the hole draws from the slab, most of all where its atom is bonded to the surface. A bond here is a distance within about 0.4 Å of the sum of two covalent radii.", "scale": "The calculation gives only differences, so each functional is made to match one measured line of each element, which no shift depends on: S 2p3/2 at 170.2 eV in H2S gas (as given by Jolly, 1980); C 1s at 290.84 eV in CH4 gas (as given by Wang and Chong, 2025); W 4f7/2 at 31.4 eV from the Fermi level in tungsten (as given by the X-Ray Data Booklet).", "known_errors": "Our lab check was on faces of metals, clean and with atoms or small molecules. r²SCAN missed 19 measured shifts of the substrate's own top atoms by 0.07 eV on average, or 20% of their mean size (RPBE by 0.06 eV and PBEsol by 0.06 eV), and by 0.1 at most, and had the right sign in 15 of the 15 of 0.2 eV or more. It missed 34 binding energies by 0.20 eV on average, or 0.05% (RPBE by 0.26 eV and PBEsol by 0.27 eV), and by 0.7 at most. In a change of those from one species or surface to another it missed by 0.29 eV, or 23% of the changes' mean size. That met our own marks. It had no case like this one, with such a species on this sort of substrate, so these values' errors may be larger. On the molecules by which we chose the PAW files, r²SCAN's shifts differed on average from those of all-electron PySCF, whose whole core relaxes, by 0.29 eV for S (6%; 6 molecules; 0.05 eV in the final-state part alone), 0.05 eV for C (1%; 10 molecules; 0.03 eV in the final-state part alone) and 0.07 eV for W (1%; 4 molecules; 0.03 eV in the final-state part alone). In tests on Al, Cu or Ru, a line moved by 0.02 eV on average and 0.07 at most with the holes twice as far apart, at the same coverage (6 holes, in PBEsol); by 0.01 eV on average and 0.02 at most with a finer k-mesh (6 holes, in PBEsol); by 0.04 eV on average and 0.14 at most with a cutoff of 600 eV and exact projectors (6 holes, in r²SCAN). At the top of a tall species the holes' distance moved one by 0.11 eV. No thicker slab of a metal was tested. No shift of a surface species from a free molecule was checked against measurements, and such a one also has the error of the face's vacuum level. The lines are for this coverage, and include the field of the species in the other cells. In three PBEsol tests outside metals, a quarter of the coverage moved a line by 0.14 to 0.37 eV, or 14 to 27% of the species' change to the vacuum level. A line also depends on its structure: bonds 0.02 Å shorter moved one molecule's Hf 4f by 0.22 eV.", "substrate": {"about": "Its own lines are of a hole in a supercell of 64 atoms of the bulk crystal, at the slab's calculated lattice. The scales' crystals have lattices of their own, so even a pure metal's line can differ a little from the one that sets its scale.", "binding_energy_eV": {"W 4f7/2": {"r²SCAN": 31.39, "RPBE": 31.39, "PBEsol": 31.39}}, "clean_face's_work_function_eV": {"r²SCAN": 4.92, "RPBE": 4.68, "PBEsol": 4.92}, "work_function_with_the_species_in_r²SCAN_eV": 3.97}, "lines": [{"line": "S 2p3/2", "atom": "S1", "which_is": "S in PhSH, bonded to H and C, and to 2 W of the surface", "atoms_like_it_with_itself": 1, "bond_lengths_ang": {"H": [1.39], "C": [1.78], "surface W": [2.41, 2.52]}, "height_over_the_clean_face's_outermost_heavy_atom_ang": 2.0, "binding_energy_eV": {"r²SCAN": 164.21, "RPBE": 164.18, "PBEsol": 164.2}, "shifts": [{"from": "free PhSH's S bonded to H and C", "eV": {"r²SCAN": -0.28, "RPBE": -0.49, "PBEsol": -0.32}, "initial-state_part_in_r²SCAN_eV": 2.8, "final-state_part_in_r²SCAN_eV": -3.08}], "in_r²SCAN": {"bader_charge_without_and_with_the_hole_e": [-0.23, -0.37], "species'_gain_of_bader_electrons_with_the_hole": 0.86, "correction_for_the_hole's_images_already_included_eV": 0.0}}, {"line": "C 1s", "atom": "C2", "which_is": "C in PhSH, bonded to H and 2 C, and to 2 W of the surface", "atoms_like_it_with_itself": 1, "bond_lengths_ang": {"H": [1.08], "C": [1.44, 1.45], "surface W": [2.56, 2.57]}, "height_over_the_clean_face's_outermost_heavy_atom_ang": 2.3, "binding_energy_eV": {"r²SCAN": 284.43, "RPBE": 284.44, "PBEsol": 284.54}, "shifts": [{"from": "free PhSH's C bonded to H and 2 C (the one at 290.09 eV in r²SCAN, 1.39 and 1.39 Å from its heavy neighbours)", "eV": {"r²SCAN": -0.75, "RPBE": -0.87, "PBEsol": -0.71}, "initial-state_part_in_r²SCAN_eV": 1.96, "final-state_part_in_r²SCAN_eV": -2.71}], "in_r²SCAN": {"bader_charge_without_and_with_the_hole_e": [-0.17, -1.24], "species'_gain_of_bader_electrons_with_the_hole": 0.84, "correction_for_the_hole's_images_already_included_eV": 0.0}}, {"line": "C 1s", "atom": "C3", "which_is": "C in PhSH, bonded to H and 2 C, and to 2 W of the surface", "atoms_like_it_with_itself": 2, "bond_lengths_ang": {"H": [1.11], "C": [1.46, 1.47], "surface W": [2.43, 2.45]}, "height_over_the_clean_face's_outermost_heavy_atom_ang": 2.0, "binding_energy_eV": {"r²SCAN": 284.72, "RPBE": 284.74, "PBEsol": 284.85}, "shifts": [{"from": "free PhSH's C bonded to H and 2 C (the mean of 2 such atoms, at 290.26 eV in r²SCAN)", "eV": {"r²SCAN": -0.63, "RPBE": -0.74, "PBEsol": -0.58}, "initial-state_part_in_r²SCAN_eV": 2.17, "final-state_part_in_r²SCAN_eV": -2.8}], "in_r²SCAN": {"bader_charge_without_and_with_the_hole_e": [-0.29, -1.21], "species'_gain_of_bader_electrons_with_the_hole": 0.84, "range_of_the_like_atoms'_initial-state_shifts_from_this_one_eV": [0.0, 0.2], "correction_for_the_hole's_images_already_included_eV": 0.0}}, {"line": "C 1s", "atom": "C4", "which_is": "C in PhSH, bonded to 2 C and S, and to W of the surface", "atoms_like_it_with_itself": 1, "bond_lengths_ang": {"C": [1.45, 1.46], "S": [1.78], "surface W": [2.2]}, "height_over_the_clean_face's_outermost_heavy_atom_ang": 2.2, "binding_energy_eV": {"r²SCAN": 284.69, "RPBE": 284.7, "PBEsol": 284.85}, "shifts": [{"from": "free PhSH's C bonded to 2 C and S", "eV": {"r²SCAN": -1.54, "RPBE": -1.64, "PBEsol": -1.48}, "initial-state_part_in_r²SCAN_eV": 1.38, "final-state_part_in_r²SCAN_eV": -2.92}], "in_r²SCAN": {"bader_charge_without_and_with_the_hole_e": [-0.35, -1.23], "species'_gain_of_bader_electrons_with_the_hole": 0.96, "correction_for_the_hole's_images_already_included_eV": 0.0}}, {"line": "C 1s", "atom": "C5", "which_is": "C in PhSH, bonded to H and 2 C, and to W of the surface", "atoms_like_it_with_itself": 2, "bond_lengths_ang": {"H": [1.08], "C": [1.44, 1.47], "surface W": [2.27]}, "height_over_the_clean_face's_outermost_heavy_atom_ang": 2.2, "binding_energy_eV": {"r²SCAN": 283.93, "RPBE": 283.97, "PBEsol": 284.07}, "shifts": [{"from": "free PhSH's C bonded to H and 2 C (the mean of 2 such atoms, at 290.37 eV in r²SCAN)", "eV": {"r²SCAN": -1.53, "RPBE": -1.6, "PBEsol": -1.44}, "initial-state_part_in_r²SCAN_eV": 1.23, "final-state_part_in_r²SCAN_eV": -2.76}], "in_r²SCAN": {"bader_charge_without_and_with_the_hole_e": [-0.2, -1.25], "species'_gain_of_bader_electrons_with_the_hole": 0.85, "correction_for_the_hole's_images_already_included_eV": 0.0}}, {"line": "W 4f7/2", "atom": "W6", "which_is": "surface W bonded to 10 W, and to 3 C of the species", "atoms_like_it_with_itself": 1, "bond_lengths_ang": {"W": "2.68 to 3.15", "species C": [2.2, 2.43, 2.43]}, "height_over_the_clean_face's_outermost_heavy_atom_ang": 0.0, "binding_energy_eV": {"r²SCAN": 31.17, "RPBE": 31.2, "PBEsol": 31.2}, "shifts": [{"from": "the substrate's own line", "eV": {"r²SCAN": -0.22, "RPBE": -0.19, "PBEsol": -0.19}, "initial-state_part_in_r²SCAN_eV": -0.16, "final-state_part_in_r²SCAN_eV": -0.06}], "in_r²SCAN": {"bader_charge_without_and_with_the_hole_e": [0.34, -0.26], "correction_for_the_hole's_images_already_included_eV": 0.0}}, {"line": "W 4f7/2", "atom": "W7", "which_is": "surface W bonded to 10 W, and to 2 C of the species", "atoms_like_it_with_itself": 2, "bond_lengths_ang": {"W": "2.75 to 3.17", "species C": [2.27, 2.57]}, "height_over_the_clean_face's_outermost_heavy_atom_ang": 0.1, "binding_energy_eV": {"r²SCAN": 31.21, "RPBE": 31.23, "PBEsol": 31.23}, "shifts": [{"from": "the substrate's own line", "eV": {"r²SCAN": -0.18, "RPBE": -0.17, "PBEsol": -0.16}, "initial-state_part_in_r²SCAN_eV": -0.06, "final-state_part_in_r²SCAN_eV": -0.12}], "in_r²SCAN": {"bader_charge_without_and_with_the_hole_e": [0.27, -0.32], "range_of_the_like_atoms'_initial-state_shifts_from_this_one_eV": [0.0, 0.1], "correction_for_the_hole's_images_already_included_eV": 0.0}}, {"line": "W 4f7/2", "atom": "W8", "which_is": "surface W bonded to 10 W, and to S of the species", "atoms_like_it_with_itself": 2, "bond_lengths_ang": {"W": "2.66 to 3.19", "species S": [2.41]}, "height_over_the_clean_face's_outermost_heavy_atom_ang": 0.0, "binding_energy_eV": {"r²SCAN": 31.12, "RPBE": 31.13, "PBEsol": 31.13}, "shifts": [{"from": "the substrate's own line", "eV": {"r²SCAN": -0.28, "RPBE": -0.26, "PBEsol": -0.26}, "initial-state_part_in_r²SCAN_eV": -0.19, "final-state_part_in_r²SCAN_eV": -0.09}], "in_r²SCAN": {"bader_charge_without_and_with_the_hole_e": [0.16, -0.44], "range_of_the_like_atoms'_initial-state_shifts_from_this_one_eV": [0.0, 0.19], "correction_for_the_hole's_images_already_included_eV": 0.0}}, {"line": "W 4f7/2", "atom": "W9", "which_is": "surface W bonded to 10 W, and to C of the species", "atoms_like_it_with_itself": 2, "bond_lengths_ang": {"W": "2.66 to 3.19", "species C": [2.45]}, "height_over_the_clean_face's_outermost_heavy_atom_ang": 0.0, "binding_energy_eV": {"r²SCAN": 31.2, "RPBE": 31.2, "PBEsol": 31.21}, "shifts": [{"from": "the substrate's own line", "eV": {"r²SCAN": -0.2, "RPBE": -0.19, "PBEsol": -0.18}, "initial-state_part_in_r²SCAN_eV": -0.07, "final-state_part_in_r²SCAN_eV": -0.13}], "in_r²SCAN": {"bader_charge_without_and_with_the_hole_e": [0.13, -0.46], "range_of_the_like_atoms'_initial-state_shifts_from_this_one_eV": [0.0, 0.06], "correction_for_the_hole's_images_already_included_eV": 0.0}}], "agreement_of_the_functionals": {"shifts_whose_sign_they_agree_on": 9, "shifts_whose_sign_they_disagree_on": 0, "their_mean_span": "0.10 eV, or 17% of the shifts' mean size"}, "clean_face's_top_atoms'_binding_energies_in_r²SCAN_eV": ["W bonded to 10 W, 0.0 Å deep: 31.16", "W bonded to 14 W, 2.2 Å deep: 31.40"], "structure": {"about": "In Å, with z along the outward normal. The atoms with lines are numbered, and the rest of the species and the slab's nearest atoms follow.", "cell_ang": [[10.951, 0.0, 0.0], [-3.65, 10.325, 0.0], [0.0, 0.0, 20.0]], "atoms": ["S1 0.00 0.00 0.00", "C2 0.74 4.60 0.33", "C3 1.64 2.30 0.00", "C4 0.30 1.75 0.21", "C5 1.88 3.73 0.28", "W6 0.28 1.93 -1.98", "W7 2.10 4.49 -1.85", "W8 1.25 -0.73 -1.93", "W9 3.04 1.86 -1.95", "C -0.81 2.66 0.06", "C -0.62 4.10 0.32", "H 0.12 -0.54 1.27", "H -1.81 2.27 0.33", "H -1.36 4.62 0.92", "H 0.89 5.58 0.75", "H 2.75 3.98 0.88", "H 2.48 1.62 0.26", "W -0.65 4.53 -1.82", "W -2.48 1.96 -1.96", "W -1.54 -0.64 -1.89", "W 2.12 0.63 -4.12", "W 2.11 -3.25 -1.97", "W -0.62 0.60 -4.13", "W 1.21 3.23 -4.13", "W 3.94 -0.67 -1.96", "W 0.28 -1.96 -4.12", "W 3.94 3.22 -4.11", "W 5.76 1.92 -1.95", "W 1.19 7.08 -1.98", "W 4.85 4.49 -1.95", "W 3.04 5.79 -4.13", "W -1.53 3.20 -4.12", "W 3.03 -1.96 -4.13", "W 4.86 0.62 -4.13", "W -0.63 -3.25 -1.96", "W 0.31 5.79 -4.13", "W 3.94 7.07 -1.96", "W 0.26 -5.81 -1.97"]}, "run_times": ["the ground state of a slab in VASP, in PBEsol and then RPBE and then r²SCAN (77 atoms): 3,922 s on 16 vCPUs (AMD EPYC).", "a core hole of a slab in VASP, in PBEsol and then RPBE and then r²SCAN, 9 runs (77 atoms): 3,486 to 11,360 s each on 16 vCPUs (AMD EPYC, Intel Xeon)."]}